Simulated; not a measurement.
{"formula": "Sc6SnTe5", "space_group": "C2/m", "property": "orbital make-up of the electronic states", "method": {"name": "r²SCAN+rVV10, with Löwdin's projections of the states", "program": "our DFT code", "known_error": "In our tests on 61 crystals, our DFT code and VASP agreed within 0.05 eV on a centre and 1 point on a share nine times in ten, but another choice of orbitals often changes a share by 10 to 60% of itself, and typically moves a centre by 0.1 eV, or by 0.3 for an early metal's d and 0.7 for a metal's p."}, "notes": ["Our DFT code projects the states on free atoms' orbitals, made orthogonal by Löwdin's method, and our own script averages over energy, so counts and shares are approximate.", "A shell's centre is the mean energy of the middle 80% of its filled states, over all its element's atoms, and its marks are the means around their 10% and 90% points. Its count includes its share of the bonds, so a formally empty shell has one too.", "Energies are from the Fermi level, and states are counted down to −17 eV. A shell may have gaps between its marks, so its centre is a mean and needn't be a level. Weight in a distant band can pull a mark far out, and the centre too.", "Densities of states are of both spins, and are converged to about 5%, except beside narrow peaks and in dips. Those at the Fermi level are averaged over about 0.1 eV, so beside a steep edge they take in its tail.", "The rest of the states lies in shells that aren't named, such as most elements' outer s, or in no orbital, as between the atoms. Most metals' empty p shells aren't projected on, so their neighbours' counts and shares take in part of that weight.", "The d shell of Sc is wide enough to take in part of the neighbours' states, so its weight in the filled states and at the Fermi level can be too high.", "These states are calculated without spin–orbit coupling, which would split Sn 5p and Te 5p."], "structure": {"cell": {"a": 7.178, "b": 12.454, "c": 7.187, "beta": 109.41}, "sites": [["Sc", "4i", 0.2394, 0, 0.755], ["Sc", "8j", 0.2411, 0.1614, 0.2419], ["Sn", "2a", 0, 0, 0], ["Te", "2d", 0, 0.5, 0.5], ["Te", "4g", 0, 0.3344, 0], ["Te", "4h", 0, 0.1705, 0.5]], "relaxed_in": "r²SCAN+rVV10", "starting_structure": "a calculated one from the Alexandria database"}, "values": {"filled_shells": {"Sc 3d": {"electrons_per_atom": 1.9, "centre_eV": -2.76, "lower_mark_eV": -7.2, "upper_mark_eV": -0.2}, "Sn 5s": {"electrons_per_atom": 1.4, "centre_eV": -8.04, "lower_mark_eV": -8.3, "upper_mark_eV": -5.9}, "Sn 5p": {"electrons_per_atom": 3.4, "centre_eV": -2.35, "lower_mark_eV": -5.0, "upper_mark_eV": -1.7}, "Te 5s": {"electrons_per_atom": 1.7, "centre_eV": -12.83, "lower_mark_eV": -13.3, "upper_mark_eV": -12.1}, "Te 5p": {"electrons_per_atom": 4.7, "centre_eV": -4.5, "lower_mark_eV": -5.9, "upper_mark_eV": -3.2}}, "states_at_the_fermi_level_per_eV_per_atom": 0.58, "mean_states_per_eV_per_atom_in_ranges_from_the_fermi_level": {"−1.5 to 0 eV": 0.23, "−0.3 to 0 eV": 0.51, "0 to 0.3 eV": 0.67, "0 to 1.5 eV": 1.74}, "shares_at_the_fermi_level_percent": {"Sc 3d": 87, "Te 5p": 4, "Sn 5p": 1, "the rest": 7}, "states_at_the_fermi_level_per_eV_per_atom_of_its_element": {"Sc 3d": 1.02, "Sn 5s": 0.005, "Sn 5p": 0.081, "Te 5s": 0.005, "Te 5p": 0.06}}, "ground_state": {"method": "r²SCAN+rVV10", "program": "our DFT code", "energy_above_hull_meV_per_atom": 52, "magnetic_order": "none"}, "notes_on_the_results": {"notes": ["Within 1.5 eV of the Fermi level the density of states, per eV and atom and averaged over about 0.1 eV, is highest (3.18) at +1.35 eV. Within 1.5 eV of the Fermi level it is lowest (0.070) at −1.35 eV."]}, "run_times": {"this_property": ["Our DFT code, r²SCAN+rVV10 single point with density of states (12 atoms, 6×6×6 k-mesh, 1,210-point k-mesh for the density of states): 79 s on 16 vCPUs (Intel Xeon)."]}}